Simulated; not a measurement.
{"formula": "LaBiS3", "space_group": "P2_1/m", "property": "relaxed structure and formation energy", "method": {"name": "r²SCAN+rVV10", "program": "dft", "known_error": "On compounds with a large volume per atom in our tests, it missed measured formation enthalpies by 0.06 eV per atom and volumes by 1.7% on average. Its competing phases and elements may have used any of our builds. Put on one zero, their energies agreed within 0.13 meV per atom in nine of ten, but about one magnetic run in fifty ended in another state."}, "notes": ["A learned potential took the relaxation's first steps, and DFT finished it. No distortion of lower symmetry was looked for, except any that an order of spins or orbitals brings, so the crystal may be unstable against one.", "The values with spin–orbit coupling rest on a further run, with no atom moved. All the others leave it out. In our tests on four compounds of Pb, formation energies lay 0.12 eV per atom below measured enthalpies on average without the coupling, and 0.03 below with it.", "The hull is built from a list of measured and predicted phases of these elements, in the same method. Most of those were relaxed by a learned potential and then loosely by DFT, which in a few left the potential's cell as it was.", "Without spin–orbit coupling, which lowers free atoms of Tl, Pb, Bi and Po, the cohesive energy is too high.", "A label such as S1 counts that element's sites, in the structure's order.", "The formation energy is relative to double hcp La, rhombohedral Bi and orthorhombic S₈.", "Without spin–orbit coupling, the gap in r²SCAN+rVV10 of a compound of Pb, Bi or Po can be far wider than the real one, as it is in PbTe and Bi₂Te₃.", "With spin–orbit coupling a gap in r²SCAN+rVV10 is usually too narrow, so it needn't be nearer the real one than the gap without."], "values": {"formation_energy_eV_per_atom": -1.461, "energy_above_hull_meV_per_atom": 45, "cohesive_energy_eV_per_atom": 4.66, "band_gap_eV": 1.6, "gap_is_direct": true, "least_direct_gap_eV": 1.6, "density_g_per_cm3": 5.68, "volume_Å3_per_atom": 25.97, "magnetic_order": "none", "formation_energy_with_spin_orbit_eV_per_atom": -1.393, "band_gap_with_spin_orbit_eV": 1.01, "least_direct_gap_with_spin_orbit_eV": 1.01, "dimensions_of_bonding": 3, "is_polar": false, "nearest_neighbours_Å": {"Bi–S": 2.72, "La–S": 2.86}, "neighbours": {"La": "8 S at 2.86 to 3.11 Å", "Bi": "6 S at 2.72 to 2.92 Å [BiS₆ octahedron, angles 82 to 107°]", "S1": "2 Bi at 2.78 Å (93° apart) and 3 La (2 at 3.10 and 1 at 3.11 Å)", "S2": "3 Bi (1 at 2.80 and 2 at 2.92 Å) and 2 La at 3.06 Å", "S3": "1 Bi at 2.72 Å and 3 La (2 at 2.86 and 1 at 2.97 Å)"}, "shortest_distances_of_other_pairs_Å": {"La–Bi": 3.82}, "lowest_mixture_of_other_formulas": [{"formula": "LaBi3S6", "space_group": "P2_1/m", "share_of_atoms": 0.667, "formation_energy_eV_per_atom": -0.977, "structure_is_from": "OQMD"}, {"formula": "La2S3", "space_group": "Pnma", "share_of_atoms": 0.333, "formation_energy_eV_per_atom": -2.538, "structure_is_from": "the Materials Project"}], "energy_above_that_mixture_meV_per_atom": 37}, "structure": {"cell": {"a": 7.97, "b": 4.048, "c": 8.064, "beta": 93.27}, "sites": [["La", "2e", 0.1256, 0.25, 0.2798], ["Bi", "2e", 0.6529, 0.25, 0.1694], ["S", "2e", 0.1205, 0.25, 0.8942], ["S", "2e", 0.6108, 0.25, 0.8223], ["S", "2e", 0.8198, 0.25, 0.4729]], "relaxed_in": "r²SCAN+rVV10", "before_relaxation": {"source": "a calculated one from the Alexandria database", "space_group": "P2_1/m", "cell": {"a": 8.048, "b": 4.075, "c": 8.096, "beta": 92.48}, "sites": [["La", "2e", 0.1232, 0.25, 0.2819], ["Bi", "2e", 0.6533, 0.25, 0.1676], ["S", "2e", 0.1199, 0.25, 0.8957], ["S", "2e", 0.6127, 0.25, 0.8246], ["S", "2e", 0.8211, 0.25, 0.4749]]}}, "notes_on_the_results": {"notes": ["Through its 8 S, La shares faces with 2 La and 1 Bi, edges with 4 La and 3 Bi, and corners with 6 Bi. Through its 6 S, Bi shares a face with 1 La, edges with 3 La and 4 Bi, and corners with 6 La.", "The crystal lies 45 meV per atom above another structure of this formula, one built by analogy with a form of LaTmS₃, in space group P2_1/m too but with its atoms arranged differently. That structure has a formation energy of −1.506 eV per atom and 24.7 Å³ per atom, and is listed with 40 atoms in its primitive cell. On its own mesh of k-points, that structure's gap is 1.5 eV in r²SCAN+rVV10.", "The relaxed crystal is itself among the listed phases, one from Alexandria.", "No moments survive from a start with parallel spins.", "The band gap is direct, at the zone-boundary point k = (0.5, 0, 0). The valence bands are as high at Γ, to within 0.01 eV. Here k is in the reciprocal axes of the conventional cell."]}, "run_times": {"relaxation_and_ground_state": ["The learned potential PET-MAD, first guess at the structure, which DFT may not use (10 atoms): 12 s on 4 vCPUs (AMD EPYC).", "r²SCAN+rVV10 single point, 2 runs (10 atoms): 8 s (24 k-points) and 13 s (36 k-points, spin-polarised) on 4 vCPUs (AMD EPYC).", "r²SCAN+rVV10 single point (10 atoms, 168 k-points): 9 s on 16 vCPUs (AMD EPYC).", "r²SCAN+rVV10 relaxation (10 atoms, 36 k-points, 7 steps): 10 s on 16 vCPUs (AMD EPYC).", "r²SCAN+rVV10 single point with band energies (10 atoms, 36 k-points, bands at 64 k-points): 8 s on 16 vCPUs (AMD EPYC).", "r²SCAN+rVV10 single point with band energies, 2 runs (10 atoms, 36 k-points): 9 s (bands at 22 k-points) and 9 s (bands at 10 k-points) on 4 vCPUs (AMD EPYC).", "r²SCAN+rVV10+SOC single point with band energies, 2 runs (10 atoms, 24 k-points): 12 s (with a search for the band edges over many further k-points) and 14 s (bands at 14 k-points) on 16 vCPUs (AMD EPYC).", "Together these used 18 vCPU-minutes."]}}